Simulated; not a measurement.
{"formula": "K4BaH6", "space_group": "Cmcm", "property": "orbital make-up of the electronic states", "method": {"name": "r²SCAN, with Löwdin's projections of the states", "program": "our DFT code", "known_error": "In our tests on 61 crystals, our DFT code and VASP agreed within 0.05 eV on a centre and 1 point on a share nine times in ten, but another choice of orbitals often changes a share by 10 to 60% of itself, and typically moves a centre by 0.1 eV, or by 0.3 for an early metal's d and 0.7 for a metal's p."}, "notes": ["Our DFT code projects the states on free atoms' orbitals, made orthogonal by Löwdin's method, and our own script averages over energy, so counts and shares are approximate.", "A shell's centre is the mean energy of the middle 80% of its filled states, over all its element's atoms, and its marks are the means around their 10% and 90% points. Its count includes its share of the bonds, so a formally empty shell has one too.", "Energies are from the valence-band top, and states are counted down to −12 eV, or −17 for K 3p and Ba 5p. A shell may have gaps between its marks, so its centre is a mean and needn't be a level. Weight in a distant band can pull a mark far out, and the centre too.", "The shares of the highest filled and the lowest empty state are means over any states that are degenerate with them. Those within 0.3 eV can differ, since a flatter band nearby can outweigh that state.", "The rest of the states lies in shells that aren't named, such as most elements' outer s, or in no orbital, as between the atoms. Most metals' empty p shells aren't projected on, so their neighbours' counts and shares take in part of that weight.", "The empty d shell of Ba is projected on for the shares, and not for the counts.", "The d shell of Ba is wide enough to take in part of the neighbours' states, so its weight in the filled states can be too high.", "These states are calculated without spin–orbit coupling, which would split Ba 5p.", "The remaining notes are on the crystal's structure and ground state.", "The gap in r²SCAN is typically 20 to 30% too narrow, by our tests."], "values": {"filled_shells": {"K 3p": {"electrons_per_atom": 6.0, "centre_eV": -12.84, "lower_mark_eV": -13.0, "upper_mark_eV": -12.7}, "Ba 5p": {"electrons_per_atom": 6.0, "centre_eV": -11.67, "lower_mark_eV": -11.9, "upper_mark_eV": -11.4}, "H 1s": {"electrons_per_atom": 1.6, "centre_eV": -0.42, "lower_mark_eV": -1.1, "upper_mark_eV": -0.1}}, "shares_within_0.3_eV_of_the_valence_band_top_percent": {"H 1s": 84, "Ba 5d": 8, "the rest": 7}, "shares_within_0.3_eV_of_the_conduction_band_bottom_percent": {"Ba 5d": 70, "H 1s": 3, "the rest": 27}, "shares_of_the_highest_filled_state_percent": {"H 1s": 91, "Ba 5d": 2, "the rest": 7}, "shares_of_the_lowest_empty_state_percent": {"Ba 5d": 66, "H 1s": 2, "the rest": 32}}, "structure": {"cell": {"a": 3.921, "b": 13.146, "c": 18.858}, "sites": [["K", "8f", 0, 0.0903, 0.1365], ["K", "8f", 0, 0.361, 0.0442], ["Ba", "4c", 0, 0.8336, 0.25], ["H", "4a", 0, 0, 0], ["H", "4c", 0, 0.2022, 0.25], ["H", "8f", 0, 0.2672, 0.5987], ["H", "8f", 0, 0.4376, 0.1732]], "relaxed_in": "r²SCAN", "starting_structure": "a calculated one from the Alexandria database"}, "ground_state": {"method": "r²SCAN", "program": "our DFT code", "energy_above_hull_meV_per_atom": 40, "magnetic_order": "none"}, "notes_on_the_results": {"notes": ["The highest energy at which K 3p holds most of the states is −12.66 eV, and the next band begins 0.60 eV above that. The highest energy at which Ba 5p holds most of the states is −11.21 eV, and the next band begins 9.05 eV above that."]}, "run_times": {"this_property": ["Our DFT code, r²SCAN single point with density of states, 2 runs (22 atoms, 147 k-points, 675-point k-mesh for the density of states): 64 to 69 s each on 16 vCPUs (Intel Xeon).", "Of these, the runs added for the analysis of the shells (methods run: r²SCAN) used 18 vCPU-minutes.", "Of these, the runs added for the analysis of the band edges (methods run: r²SCAN) used 17 vCPU-minutes.", "A calculation may also rest on runs that weren't added for it."]}}